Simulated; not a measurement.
{"formula": "K2Ac2PaTe6", "space_group": "C2/m", "property": "magnetic ordering temperature, exchange couplings and magnons", "method": {"name": "r²SCAN+rVV10 fit to collinear orders' energies, with a classical Monte Carlo", "program": "The DFT code and UppASD 6.0.2", "known_error": "Our tests had too few crystals with such spins to give its error."}, "notes": ["These values belong to the calculated collinear order, which may well not be the real one, and another order would have others.", "The couplings are from the energies of collinear orders, with the relaxed crystal held. 10 runs were made, in cells of up to 22 atoms. The k-meshes have 18 to 24 points.", "The Curie–Weiss temperature is much rougher than an ordering temperature, and can have the wrong sign where couplings compete.", "With the same couplings, quantum spins S would have mean-field and Curie–Weiss temperatures (S + 1)/S times as large as these classical ones.", "The remaining notes are on the crystal's structure and ground state.", "Few compounds of Pa have been made, so a missing competing phase is likelier than usual.", "A partly filled 5f shell has several states in r²SCAN, and a calculation can end in one that is up to 0.1 eV per atom above the lowest, with another gap and another ranking of the magnetic orders.", "With moments on an open 5f shell, the gap in r²SCAN+rVV10 was typically one to two thirds of HSE06's in our tests, both without spin–orbit coupling, which may narrow them.", "With spin–orbit coupling a gap in r²SCAN+rVV10 is usually too narrow, so it needn't be nearer the real one than the gap without.", "r²SCAN+rVV10 can choose the wrong magnetic order, or give one to a crystal that really has none."], "caution": "Some of these results are doubtful; see the notes after them.", "values": {"curie_temperature_K": null}, "structure": {"cell": {"a": 8.196, "b": 14.007, "c": 8.565, "beta": 108.97}, "sites": [["K", "4g", 0, 0.1727, 0], ["Ac", "4h", 0, 0.3338, 0.5], ["Pa", "2c", 0, 0, 0.5], ["Te", "4i", 0.236, 0, 0.2796], ["Te", "8j", 0.2337, 0.1564, 0.7218]], "relaxed_in": "r²SCAN+rVV10", "starting_structure": "a calculated one from the Alexandria database"}, "ground_state": {"method": "r²SCAN+rVV10", "program": "dft", "energy_above_hull_meV_per_atom": 41, "magnetic_order": "ferromagnetic", "kind_of_order_is_decided_in_this_method": false}, "notes_on_the_results": {"notes": ["Because of the f moments of Pa, none of the figures below is given as a value.", "They are fitted to E = −Σ J e·e over pairs of unit vectors, so a positive J favours parallel spins. There are 3 couplings, out to 8.6 Å, which take in those of longer bonds. Of the couplings, 1 is too small to tell from none, and taken as none. The fit misses the energies by 0.03 meV per spin, where those energies span 0.48 meV per spin. So large a misfit could hide weak couplings that matter, so the results are rough. The spins are Pa 1.0 μB, by the orders' net moments. Spin–orbit coupling is left out, and the functional describes the f moments of Pa badly, so what follows may be far from the truth.", "The chief couplings in meV, each with the first atom's number of such neighbours: Pa–Pa +0.11 (4 at 8.11 Å), +0.07 (2 at 8.20 Å).", "All of one atom's couplings add up to: Pa +0.59 meV.", "In the model this order is stable against every small turn, so no spiral, canting or other order lies lower.", "In a classical Monte Carlo (UppASD) it orders at 1.1 K, against 2.3 K in mean field. In one direction its order has next to no stiffness, since its layers or chains are hardly coupled or since couplings cancel, and a lone layer or chain of such spins never quite orders. So the Monte Carlo's figure is only an estimate: the temperature at which the order spreads across the finite sample that was simulated, or across one of its layers. Whether and where the real crystal orders would depend on its anisotropy and on quantum fluctuations, which are left out. The Curie–Weiss temperature is +2.3 K for these classical spins.", "Magnons, by UppASD's linear spin-wave theory without anisotropy: their band is 1.8 meV wide, and the long waves depend too much on distant couplings to be settled.", "The remaining notes are on the crystal's structure and ground state.", "The ground state's moments on protactinium are the spins alone, without the orbital moments that spin–orbit coupling brings. The real moments on protactinium, and their order, may be quite different, or they may vanish.", "The magnetic order is undecided, since the lowest states are too close to rank with confidence. The spins lie 8.1 Å or more apart and hardly couple, so they would be paramagnetic at all but the lowest temperatures."]}, "run_times": {"this_property": ["r²SCAN+rVV10 single point, 10 runs (22 atoms, spin-polarised): from 72 s to 4.1 min (both of those: 24 k-points) on 16 vCPUs, summing to 23 min.", "UppASD, classical Heisenberg Monte Carlo temperature scan with the model's ground state and spin waves (1 spin and 3 couplings per cell, supercells of some thousands of spins): 21 s on 16 vCPUs (Intel Xeon).", "Together these used 6.4 vCPU-hours."]}}